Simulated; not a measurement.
{"formula": "Ta", "space_group": "Im-3m", "property": "the elastic constants, and the bulk, shear and Young's moduli", "method": {"name": "small strains, starting from the crystal as relaxed in LDA", "program": "our DFT code", "run_in": "LDA", "as_run": ["Our DFT code strained the relaxed crystal, in LDA."], "in_general": "The cell is strained slightly along each independent direction, its atoms are relaxed, and the elastic constants are read from the stresses, in the ground state's own method and magnetic order. The moduli are Hill's means for a dense polycrystal at 0 K. They say how a perfect crystal gives at first, and nothing of when it yields or breaks. Our DFT code, VASP or ABINIT gives the forces and stresses, and our own scripts fit the constants to them. Outside our DFT code they also relax the atoms, and they correct VASP's stress for its cutoff."}, "notes": ["Our DFT code strained the relaxed crystal, in LDA."], "structure": {"cell": {"a": 3.253}, "sites": [["Ta", "2a", 0, 0, 0]], "relaxed_in": "LDA", "starting_structure": "a measured one from the Crystallography Open Database"}, "values": {"bulk_modulus_in_GPa": 219, "shear_modulus_in_GPa": 69, "Young's_modulus_in_GPa": 186}, "notes_on_the_results": {"notes": ["Elastic constants in GPa (atoms relaxed under strains of about 2%): C₁₁ = 303, C₁₂ = 177, C₄₄ = 72.7.", "A polycrystal, by Hill's mean: bulk modulus 219 GPa, shear modulus 68.6 GPa, Young's modulus 186 GPa, Poisson's ratio 0.36."]}, "run_times": {"this_calculation": ["Our DFT code, LDA relaxation in a fixed cell for the elastic constants, 2 runs (1 atom, 29×29×29 k-mesh, 1 step): 6 to 10 s each on 4 vCPUs (AMD EPYC)."]}}